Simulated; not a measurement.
{"formula": "In4SnSe4", "space_group": "Pa-3", "property": "refractive index and optical absorption", "method": {"name": "r²SCAN+rVV10 by independent particles, moved to HSE06's gap, without excitons, local fields, phonons or spin–orbit coupling", "program": "dft", "known_error": "In our tests on 54 crystals with direct gaps over 1.2 eV, it missed the refractive index measured below the gap by 3% on average, while Abbe numbers were about a quarter too high, and absorption near the edge was often only half the measured."}, "notes": ["The onsets share the error of HSE06's gap. In our tests on 150 semiconductors to which it gave 1 to 4 eV, HSE06 missed the measured gap by 0.3 eV on average, and was up to about 1 eV too narrow in ionic ones.", "The remaining notes are on the crystal's structure and ground state.", "The gap in r²SCAN+rVV10 is typically 20 to 30% too narrow, by our tests.", "With spin–orbit coupling a gap in r²SCAN+rVV10 is usually too narrow, so it needn't be nearer the real one than the gap without."], "caution": "Some of these results are doubtful; see the notes after them.", "values": {"refractive_index_at_long_wavelengths": 2.96, "electronic_permittivity": 8.78, "refractive_index_at_589_nm": 3.46, "abbe_number": null, "onset_of_direct_absorption_at_1_per_μm_eV": 1.75, "onset_above_band_gap_eV": 0.03, "onset_of_direct_absorption_at_10_per_μm_eV": 2.54, "direct_absorption_at_589_nm_per_μm": 4.3, "efficiency_of_an_ideal_solar_cell_0.5_μm_thick_by_direct_absorption_percent": 27.1}, "structure": {"cell": {"a": 12.774}, "sites": [["In", "8c", 0.225, 0.225, 0.225], ["In", "24d", 0.0326, 0.5685, 0.7258], ["Sn", "8c", 0.0981, 0.0981, 0.0981], ["Se", "8c", 0.4254, 0.4254, 0.4254], ["Se", "24d", 0.072, 0.7352, 0.1733]], "relaxed_in": "r²SCAN+rVV10", "starting_structure": "a calculated one from the Materials Project"}, "ground_state": {"method": "r²SCAN+rVV10", "program": "dft", "energy_above_hull_meV_per_atom": 0, "magnetic_order": "none"}, "notes_on_the_results": {"notes": ["Every transition is moved up by 0.34 eV, which makes the least direct gap 1.72 eV, as in HSE06. That is also its band gap.", "The transition across r²SCAN+rVV10's least direct gap, at Γ, is allowed: its Kane energy 2|p|²/m is 9.39 eV, as a mean over polarisations. That is summed over the 3 transitions within about 0.03 eV of the lowest.", "Up to 9 eV, the mean ε₂, smoothed by 0.1 eV, has a peak of 15 at 3.5 eV.", "Light of 589 nm lies above the direct gap, so the index there is the real part of a complex one, which we haven't tested and which can change fast with the wavelength. The index rises by 0.3111 from 656 to 486 nm, for an Abbe number of 7.9, which doesn't count, since the crystal absorbs at or near those wavelengths.", "Sunlight (AM1.5G) offers 22.0 mA/cm² above the band gap of 1.72 eV, of which a film 500 nm thick on a mirror, with no reflection at its front, absorbs 20.8. With only the radiative loss of a perfect absorber with that gap, a film's efficiency would be 27.1%.", "Spin–orbit coupling, which is left out, narrows the least direct gap by 0.15 eV, and may move the onsets by as much.", "The remaining notes are on the crystal's structure and ground state.", "The ground state's band edges weren't searched for again with spin–orbit coupling, so its gap with that may be too wide."]}, "run_times": {"this_property": ["HSE06 single point (72 atoms, 4 k-points): 53 s on 32 vCPUs (AMD EPYC).", "r²SCAN+rVV10 single point with independent-particle optics (72 atoms, 3×3×3 k-mesh, 885 bands, k·p interpolation between the k-points): 3.2 min on 16 vCPUs (AMD EPYC).", "r²SCAN+rVV10 single point with independent-particle optics (72 atoms, 3×3×3 k-mesh, 1 k-point for the optics, 110 empty bands): 2.0 min on 16 vCPUs (AMD EPYC).", "Together these used 1.9 vCPU-hours."]}}